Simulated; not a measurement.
{"formula": "AgAu4Ga2", "space_group": "C2/m", "property": "optical response and colour of a metal", "method": {"name": "r²SCAN", "program": "dft", "known_error": "In our tests on 21 metals, its reflectance near 633 nm missed the measured one by 4 percentage points in the median, but by 19 to 28 in copper, TiN and AuAl₂, and in an earlier test by 38 in VN."}, "notes": ["The spectrum is that of independent particles, without local fields or spin–orbit coupling. The free electrons' damping isn't calculated, but taken as 0.1 eV. The transitions between bands are smeared by 0.1 eV, and their lifetimes, which would smooth peaks and dips, are left out.", "A reflectance is a flat surface's at normal incidence, and the colour is that of its mirror reflection in daylight. They and ε are means over polarisations. The film is free-standing and has that mean ε, and the sunlight is AM1.5G. The sphere is far smaller than the wavelength, and a value for a range is a mean over photon energy.", "r²SCAN puts the filled d bands of Au too high, so any transitions from them begin too low, in a true metal by some tenths of an eV.", "The lowest plasmon is taken as the first energy at which ε₁ rises through zero with an ε₂ under 2, or under 5 if that zero is sharp."], "structure": {"cell": {"a": 7.198, "b": 7.107, "c": 5.657, "beta": 119.59}, "sites": [["Ag", "2a", 0, 0, 0], ["Au", "8j", 0.2114, 0.1971, 0.7196], ["Ga", "4i", 0.4558, 0, 0.2189]], "relaxed_in": "r²SCAN", "starting_structure": "a calculated one from the Alexandria database"}, "values": {"unscreened_plasma_energy_of_free_electrons_eV": 5.84, "least_unscreened_plasma_energy_over_polarisations_eV": 5.12, "polarisation_of_plasmon_and_onset": "in the direction in which the crystal conducts best", "lowest_plasmon_eV": null, "interband_onset_eV": null, "reflectance_percent": {"450 nm": 67, "550 nm": 69, "633 nm": 71, "650 nm": 71}, "permittivity_at_633_nm": {"ε1": -14, "ε2": 22}, "interband_ε2": {"0.5 eV": 47, "0.75 eV": 38, "1 eV": 50, "1.25 eV": 49, "1.5 eV": 36, "2 eV": 21, "3 eV": 9.2, "5 eV": 4.9}, "plasmonic_quality_−ε1/ε2_at_633_nm": 0.62, "colour_CIELAB": {"L*": 87, "a*": 0, "b*": 2, "C*": 2}, "sunlight_absorbed_by_an_opaque_piece_percent": 29, "daylight_through_a_10_nm_film_percent": 20, "width_of_hyperbolic_range_eV": 0.0, "absorption_of_a_small_sphere_in_water_um2_per_um3": {"400 to 700 nm": 15, "700 to 1350 nm": 3.0}, "mean_interband_ε2_from_800_to_2500_nm": 44}, "ground_state": {"method": "r²SCAN", "program": "dft", "energy_above_hull_meV_per_atom": 80, "magnetic_order": "none"}, "notes_on_the_results": {"notes": ["The free electrons' plasma energy is 5.84 eV (6.7 at 17° from c, 5.6 along b and 5.1 at 12° from a). The plasmon is given for light polarised in the direction in which the crystal conducts best. That polarisation's ε₁ first rises through zero at 10.06 eV, but with an ε₂ of 2.2 that is too damped to count as a plasmon. With such a loss a zero counts only if its width is under a fifth of its energy, and this one's width is more than that energy. That polarisation has no plasmon up to 22 eV.", "Up to 8 eV, the mean ε₂ of the transitions between bands has a local peak of 53 at 1.1 eV. For light polarised in the direction in which the crystal conducts best, the ε₂ of the transitions between bands is already over 1 at 0.3 eV, the lowest energy that is looked at, so no onset is given.", "At 633 nm, by axis, ε is −21 + 14i at 10° from c, −13 + 26i along b and −8.1 + 26i nearly perpendicular to the bc plane. Depending on the polarisation, the reflectance runs from 64 to 79%, a contrast of 15 points.", "The absorption of a small sphere of it in water has no strong, clear peak between 0.5 and 5 eV, but rises to 96 μm² per μm³ by 5 eV. The sphere's plasmon needs ε₁ near −3.5 and a small ε₂.", "From 0.74 eV to 1.14 eV, ε₁ is negative for one polarisation and positive for another. But to count as hyperbolic it has to be larger in size than ε₂ in both, and no such range is 0.05 eV wide. Within that stretch it comes nearest at 0.88 eV, where ε is −44 + 59i at 16° from c and 18 + 45i at 14° from a."]}, "run_times": {"this_property": ["r²SCAN single point with independent-particle optics (7 atoms, 480 k-points, 120-point k-mesh for the optics, 100 bands, k·p interpolation between the k-points): 1.8 min on 4 vCPUs (Intel Xeon)."]}}